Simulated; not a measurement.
{"formula": "Nd2Zr2O7", "space_group": "Fd-3m", "property": "the elastic constants, and the bulk, shear and Young's moduli, in HSE06", "method": {"name": "small strains in HSE06, starting from the crystal as relaxed in HSE06", "program": "dft", "run_in": "HSE06", "as_run": ["The DFT code strained the relaxed crystal in HSE06. Its stresses are corrected for a coarse k-mesh by runs of r²SCAN."], "in_general": "The crystal is relaxed in HSE06, with D3 dispersion if its ground state is in HSE06+D3 or has layers, chains or molecules, and strained slightly along each independent direction, in its magnetic order. Each cell's atoms are relaxed on a coarse k-mesh, and r²SCAN's change of stress on a fine one corrects for that, except in magnetic, correlated or nearly gapless insulators. The moduli are Hill's means at 0 K. The DFT code relaxes the crystal and each strained cell's atoms, and gives the stresses. Our own scripts combine them and fit the constants.", "caveats": ["Our PAW files hold the 4f electrons of Nd in the core, as those of a trivalent ion, so its 4f moments and levels are left out unless a method treats that shell by name."]}, "notes": ["The DFT code strained the relaxed crystal in HSE06. Its stresses are corrected for a coarse k-mesh by runs of r²SCAN."], "values": {"bulk_modulus_in_HSE06_in_GPa": 176, "shear_modulus_in_HSE06_in_GPa": 96, "Young's_modulus_in_HSE06_in_GPa": 244}, "structure": {"origin_choice": 2, "cell": {"a": 10.685}, "sites": [["Nd", "16c", 0, 0, 0], ["Zr", "16d", 0.5, 0.5, 0.5], ["O", "8a", 0.125, 0.125, 0.125], ["O", "48f", 0.4162, 0.125, 0.125]], "relaxed_in": "HSE06", "starting_structure": "a measured one from the Crystallography Open Database"}, "notes_on_the_results": {"notes": ["Elastic constants in GPa (atoms relaxed under strains of about 1%): C₁₁ = 302, C₁₂ = 113, C₄₄ = 96.8.", "A polycrystal, by Hill's mean: bulk modulus 176 GPa, shear modulus 96.1 GPa, Young's modulus 244 GPa, Poisson's ratio 0.27.", "Held at HSE06's lattice and not its own, and with its atoms relaxed, r²SCAN gives a bulk modulus of 181 GPa and a shear modulus of 95.3 GPa."]}, "run_times": {"this_calculation": ["r²SCAN relaxation in a fixed cell for the elastic constants (22 atoms, 4×4×4 k-mesh, 3 steps): 24 s on 4 vCPUs (AMD EPYC).", "r²SCAN relaxation in a fixed cell for the elastic constants, 2 runs (22 atoms, 4×4×4 k-mesh, 3 steps): 10 s each on 16 vCPUs (AMD EPYC).", "HSE06 relaxation in a fixed cell for the elastic constants, 2 runs (22 atoms, 2×2×2 k-mesh): 54 s (4 steps) and 2.4 min (5 steps) on 16 vCPUs.", "r²SCAN single point for the elastic constants, 4 runs (22 atoms): from 9 s (2×2×2 k-mesh) to 17 s (4×4×4 k-mesh) on 4 vCPUs (AMD EPYC), summing to 51 s.", "Together these used 64 vCPU-minutes."]}}